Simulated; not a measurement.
{"material": "amorphous SiO₂/largely crystalline HfO₂ with an oxide layer of 75% Be and 25% Ca", "family": "dipole layers between amorphous silica and largely crystalline hafnia", "design": {"dopant": "Be", "codopant": "Ca", "share": 25}, "added_cations_1e14_per_cm2": {"Be": 5.44, "Ca": 1.81}, "method": "Learned potentials made this structure. NEP89 quenched the two films, and PET-MAD relaxed them, and then, with every mass set to 25 u, melted the middle of the stack at 5000 K, held it at 3200 K for 4.5 ps, cooled it to 1400 K in 9 ps and then to 100 K, and relaxed it. r²SCAN at 500 eV (PAW, Γ point, dipole correction) then relaxed it for up to 12 steps, towards 0.12 eV/Å. Atoms tagged 0 stayed where the potentials put them, and those tagged 2 moved as one body. The undoped stacks' and crystalline oxides' values were calculated beforehand in the DFT code, with the same PAW files. A threshold shift is the vacuum step of a blank, which is the same stack with a layer of HfO₂, less this stack's.", "check_against_measurements": "This method missed its check: for six elements, differences between mean shifts were 0.32 V off, where 0.25 was allowed and predicting no change gives 0.44. That supports a large change's direction, and not its size. The other quantities are unchecked. No measured shift was compared for Be. No measured shift was compared for Ca.", "limits": "There is no silicon channel, gate metal or fixed charge, and the layer was put at the interface by hand. The potentials have no explicit long-range electrostatics. PET-MAD's energies favour large dipoles more than r²SCAN's do, so it probably exaggerates differences between layers. The slab's free faces can set its gap. The melt's height is fixed by an assumed volume for each oxide, which the added thickness mostly repeats.", "note": "This is one small glass. Its step scatters from glass to glass by 0.6 to 1.2 V, depending on the layer, so only the mean of many is a prediction. A state's shares are as the DFT code divides it among the atoms, and another division would give other shares.", "zero_of_the_shifts": "The blank only adds HfO₂ to HfO₂, which should shift nothing, yet its vacuum step lies 0.26 ± 0.05 V from that of the stack with no layer, for an unknown cause. So the zero of these shifts is unsure by about that much, and those from the blank were mostly more negative than the measured ones. This layer's mean shift is negative from the blank and positive from the stack with no layer, so the calculation doesn't show which way it moves a threshold.", "threshold_shift_of_all_cells_V": {"mean": -0.222, "standard_error": 0.069, "cells": 128, "mean_from_the_stack_with_no_layer": 0.042}, "r2SCAN": {"vacuum_step_hafnia_less_silica_eV": -0.923, "slab_gap_eV": 4.408, "highest_filled_state_shares": {"O": 0.95, "Si": 0.0, "Hf": 0.05, "Be": 0.0, "Ca": 0.0}, "lowest_empty_state_shares": {"O": 0.36, "Si": 0.0, "Hf": 0.63, "Be": 0.0, "Ca": 0.0}, "threshold_shift_V": -0.372, "largest_force_left_eV_per_angstrom": 0.371, "dopants": {"Be": {"effective_coordination_number": 3.03, "oxygen_bond_angstrom": 1.569, "share_of_its_oxygens_on_Si": 0.69, "share_of_its_oxygens_on_Hf": 0.31}, "Ca": {"effective_coordination_number": 6.28, "oxygen_bond_angstrom": 2.491, "share_of_its_oxygens_on_Si": 0.85, "share_of_its_oxygens_on_Hf": 0.38}}, "Si_O_Si_bridges": 38, "oxygens_on_one_Si": 20, "O_O_bonds": 0}, "structure_from_the_learned_potentials": {"cell_angstrom": [10.5, 10.5, 28.0], "elements": "O O Si O O O O Si O O O Si O O O Si O Si Si O O O O O O O Si O Si Si O O O Si O O Si O Si O Si O O O O Si O O Si O Si O O O O Si O O Si O O Si Si O O Si Si O Si Si O O O O Hf O O O O O O O O O Hf Hf O Hf Hf O O Hf O Hf O O O Hf O Hf Hf O O O O O O Hf Hf O O O Hf Hf O O Hf O Hf O O Hf O O O Hf O O O O Hf Hf O Hf O O O Hf O O O O Hf Hf O O Be O O Be O Be Be Be O Ca Ca O Be O", "tags": "1000100110000110010010110010011010101111100110011111001110000100111100112212111222122212111221121121212122212211121212112222122111122211211121211111111111111111", "positions_angstrom": [[6.466, 9.089, 10.001], [10.329, 9.98, 5.56], [3.38, 1.358, 6.263], [6.757, 5.049, 8.457], [0.82, 9.437, 10.016], [6.169, 8.656, 5.759], [4.841, 9.188, 7.942], [4.138, 7.261, 11.188], [5.961, 9.314, 14.524], [3.032, 5.545, 5.334], [8.821, 7.913, 5.636], [7.364, 7.682, 6.303], [7.902, 3.769, 6.488], [8.526, 7.411, 10.348], [2.898, 2.432, 10.33], [0.332, 0.782, 6.378], [10.494, 8.426, 7.668], [4.056, 2.098, 9.291], [10.331, 9.633, 8.757], [9.469, 2.91, 8.484], [9.033, 4.846, 10.114], [4.723, 3.605, 9.084], [4.889, 6.081, 10.274], [4.881, 0.727, 9.798], [10.488, 4.592, 6.78], [1.016, 7.548, 5.369], [10.06, 3.655, 9.787], [3.54, 8.05, 5.997], [9.413, 3.357, 6.923], [7.12, 4.506, 12.51], [7.849, 3.17, 13.114], [0.295, 0.471, 7.981], [0.008, 2.819, 11.08], [10.304, 8.426, 6.038], [2.657, 6.708, 11.55], [1.853, 0.997, 5.942], [1.081, 9.969, 11.518], [1.618, 4.515, 14.115], [4.828, 8.214, 14.108], [8.176, 5.733, 12.349], [1.967, 2.891, 14.043], [9.912, 2.078, 6.056], [6.963, 6.157, 5.999], [6.441, 4.164, 11.056], [0.928, 4.503, 9.27], [3.625, 4.202, 6.101], [1.872, 6.428, 7.5], [0.875, 8.663, 12.526], [7.797, 8.461, 9.358], [3.995, 8.651, 10.344], [5.72, 4.748, 9.717], [2.396, 0.285, 11.786], [3.558, 1.579, 7.87], [3.666, 2.724, 5.411], [3.446, 8.943, 14.581], [5.011, 9.611, 9.503], [5.164, 7.098, 15.291], [4.324, 0.111, 5.796], [2.386, 6.914, 6.016], [5.187, 4.408, 6.468], [7.48, 7.823, 7.902], [1.161, 5.53, 15.313], [4.714, 9.126, 6.34], [2.556, 3.998, 7.324], [10.262, 0.236, 12.188], [9.141, 6.115, 11.117], [7.978, 2.585, 14.655], [2.32, 6.6, 15.616], [6.7, 4.818, 6.845], [1.29, 4.928, 7.736], [8.157, 1.007, 14.637], [8.796, 9.728, 9.201], [6.378, 5.69, 22.601], [1.128, 8.444, 20.841], [4.541, 5.9, 18.511], [1.12, 5.716, 20.649], [9.851, 6.832, 17.954], [9.809, 9.469, 14.761], [2.781, 6.954, 18.148], [4.632, 8.446, 20.829], [4.631, 0.471, 20.644], [6.379, 0.44, 22.597], [4.567, 8.734, 17.352], [2.876, 5.691, 22.595], [9.881, 9.564, 21.138], [8.127, 1.727, 22.234], [2.79, 9.819, 19.069], [8.127, 6.976, 22.231], [1.084, 0.048, 18.248], [10.357, 6.417, 14.98], [2.976, 2.788, 12.77], [4.628, 1.729, 22.227], [4.627, 3.194, 20.838], [4.612, 0.117, 18.389], [6.321, 4.526, 19.074], [9.878, 8.129, 22.666], [6.103, 5.031, 13.634], [8.127, 0.227, 18.366], [6.376, 8.131, 22.653], [6.456, 5.515, 15.506], [4.628, 6.981, 22.222], [5.046, 4.831, 16.857], [6.376, 2.881, 22.662], [8.029, 2.268, 18.114], [1.124, 3.192, 20.838], [9.875, 5.687, 22.601], [8.134, 8.441, 20.84], [9.644, 7.89, 16.123], [9.874, 4.311, 21.131], [9.875, 2.879, 22.658], [8.275, 9.168, 17.061], [9.92, 4.373, 18.928], [8.085, 5.923, 18.517], [2.875, 4.312, 21.131], [1.251, 2.024, 17.679], [2.882, 8.13, 22.652], [2.801, 8.354, 16.453], [9.882, 0.438, 22.61], [9.885, 2.968, 17.253], [2.899, 4.607, 19.008], [2.876, 2.88, 22.658], [2.881, 9.563, 21.127], [8.134, 0.465, 20.653], [4.629, 5.716, 20.645], [9.86, 9.924, 19.073], [1.126, 1.727, 22.23], [2.883, 0.439, 22.595], [0.932, 8.936, 16.942], [9.249, 3.252, 15.43], [6.421, 9.82, 19.078], [6.261, 3.152, 17.531], [6.378, 4.312, 21.132], [8.125, 3.188, 20.838], [1.125, 6.978, 22.23], [7.745, 7.125, 15.696], [4.725, 2.086, 18.078], [8.126, 5.715, 20.649], [1.208, 5.645, 18.509], [7.807, 4.749, 16.981], [6.142, 0.254, 16.827], [1.124, 0.469, 20.649], [0.873, 4.65, 16.712], [6.385, 9.564, 21.127], [6.404, 8.651, 16.485], [0.169, 6.248, 11.584], [3.002, 0.29, 16.809], [10.294, 9.584, 13.349], [9.707, 0.852, 16.874], [0.615, 2.13, 13.658], [1.244, 7.25, 11.954], [6.399, 6.974, 18.1], [2.432, 1.745, 16.664], [2.813, 1.721, 11.668], [10.454, 1.83, 12.33], [2.779, 2.379, 15.334], [2.029, 4.465, 11.405], [4.736, 0.767, 15.091], [4.886, 7.618, 12.599], [9.218, 0.284, 15.453], [6.576, 3.038, 15.454]]}, "structure_after_r2SCAN": {"cell_angstrom": [10.5, 10.5, 28.0], "elements": "O O Si O O O O Si O O O Si O O O Si O Si Si O O O O O O O Si O Si Si O O O Si O O Si O Si O Si O O O O Si O O Si O Si O O O O Si O O Si O O Si Si O O Si Si O Si Si O O O O Hf O O O O O O O O O Hf Hf O Hf Hf O O Hf O Hf O O O Hf O Hf Hf O O O O O O Hf Hf O O O Hf Hf O O Hf O Hf O O Hf O O O Hf O O O O Hf Hf O Hf O O O Hf O O O O Hf Hf O O Be O O Be O Be Be Be O Ca Ca O Be O", "tags": "1000100110000110010010110010011010101111100110011111001110000100111100112212111222122212111221121121212122212211121212112222122111122211211121211111111111111111", "positions_angstrom": [[6.448, 9.097, 9.994], [10.329, 9.98, 5.56], [3.38, 1.358, 6.263], [6.757, 5.049, 8.457], [0.864, 9.407, 9.966], [6.169, 8.656, 5.759], [4.841, 9.188, 7.942], [4.059, 7.266, 11.097], [5.626, 9.259, 14.571], [3.032, 5.545, 5.334], [8.821, 7.913, 5.636], [7.364, 7.682, 6.303], [7.902, 3.769, 6.488], [8.465, 7.394, 10.363], [2.897, 2.432, 10.339], [0.332, 0.782, 6.378], [10.494, 8.426, 7.668], [4.052, 2.106, 9.292], [10.331, 9.633, 8.757], [9.469, 2.91, 8.484], [9.002, 4.845, 10.083], [4.723, 3.605, 9.084], [4.854, 6.112, 10.199], [4.882, 0.737, 9.792], [10.488, 4.592, 6.78], [1.016, 7.548, 5.369], [10.043, 3.666, 9.782], [3.54, 8.05, 5.997], [9.413, 3.357, 6.923], [7.018, 4.461, 12.41], [7.667, 3.068, 12.927], [0.295, 0.471, 7.981], [-0.016, 2.824, 11.074], [10.304, 8.426, 6.038], [2.578, 6.703, 11.433], [1.853, 0.997, 5.942], [1.064, 9.942, 11.477], [1.325, 4.443, 13.909], [4.527, 8.185, 14.022], [8.091, 5.676, 12.326], [1.753, 2.826, 14.024], [9.912, 2.078, 6.056], [6.963, 6.157, 5.999], [6.407, 4.152, 10.949], [0.918, 4.508, 9.269], [3.625, 4.202, 6.101], [1.872, 6.428, 7.5], [0.801, 8.631, 12.449], [7.78, 8.458, 9.364], [3.941, 8.671, 10.285], [5.682, 4.777, 9.666], [2.384, 0.245, 11.767], [3.558, 1.579, 7.87], [3.666, 2.724, 5.411], [3.116, 8.913, 14.365], [4.997, 9.623, 9.494], [4.74, 7.001, 15.16], [4.324, 0.111, 5.796], [2.386, 6.914, 6.016], [5.187, 4.408, 6.468], [7.48, 7.823, 7.902], [0.752, 5.471, 15.047], [4.714, 9.126, 6.34], [2.556, 3.998, 7.324], [10.198, 0.2, 12.047], [9.075, 6.088, 11.119], [7.675, 2.408, 14.431], [1.852, 6.615, 15.278], [6.7, 4.818, 6.845], [1.29, 4.928, 7.736], [7.9, 0.846, 14.378], [8.803, 9.712, 9.222], [5.884, 5.47, 22.282], [0.634, 8.224, 20.522], [4.071, 5.535, 18.197], [0.626, 5.496, 20.331], [9.366, 6.686, 17.707], [9.507, 9.31, 14.51], [2.422, 6.78, 17.808], [4.138, 8.226, 20.51], [4.137, 0.251, 20.325], [5.885, 0.22, 22.278], [4.151, 8.796, 17.04], [2.382, 5.472, 22.276], [9.387, 9.344, 20.82], [7.632, 1.507, 21.915], [2.313, 9.598, 18.77], [7.633, 6.756, 21.912], [0.619, -0.042, 17.965], [9.889, 6.269, 14.735], [2.841, 2.697, 12.81], [4.134, 1.509, 21.909], [4.133, 2.975, 20.52], [4.098, 0.038, 18.153], [5.815, 4.23, 18.754], [9.384, 7.909, 22.347], [5.89, 4.963, 13.433], [7.683, 0.15, 18.101], [5.882, 7.911, 22.334], [5.998, 5.385, 15.334], [4.134, 6.761, 21.904], [4.575, 4.538, 16.521], [5.882, 2.661, 22.344], [7.679, 2.158, 17.868], [0.63, 2.972, 20.519], [9.381, 5.467, 22.282], [7.64, 8.221, 20.522], [9.248, 7.768, 15.873], [9.379, 4.091, 20.812], [9.381, 2.659, 22.34], [7.876, 9.25, 16.597], [9.432, 4.245, 18.625], [7.643, 5.666, 18.213], [2.381, 4.092, 20.812], [0.9, 1.972, 17.606], [2.387, 7.91, 22.333], [2.374, 8.306, 16.224], [9.387, 0.218, 22.291], [9.567, 2.818, 17.027], [2.374, 4.427, 18.701], [2.382, 2.66, 22.339], [2.387, 9.343, 20.808], [7.64, 0.245, 20.334], [4.135, 5.496, 20.327], [9.384, 9.74, 18.768], [0.632, 1.507, 21.911], [2.388, 0.219, 22.276], [0.481, 8.755, 16.72], [8.886, 3.125, 15.238], [5.998, 9.524, 18.693], [5.805, 2.798, 17.16], [5.884, 4.092, 20.814], [7.63, 2.968, 20.52], [0.631, 6.758, 21.911], [7.332, 6.963, 15.644], [3.922, 2.031, 17.692], [7.631, 5.495, 20.33], [0.77, 5.6, 18.223], [7.275, 4.501, 16.703], [5.771, 0.583, 16.856], [0.63, 0.249, 20.33], [0.498, 4.592, 16.452], [5.891, 9.344, 20.809], [6.032, 8.436, 16.475], [0.1, 6.221, 11.584], [2.501, 0.18, 16.605], [10.124, 9.518, 13.168], [9.417, 0.735, 16.652], [0.443, 2.002, 13.64], [1.178, 7.233, 11.874], [5.877, 6.722, 17.82], [2.33, 1.838, 16.788], [2.756, 1.694, 11.655], [10.334, 1.785, 12.276], [2.524, 2.432, 15.362], [1.969, 4.442, 11.457], [4.271, 0.702, 14.899], [4.772, 7.626, 12.52], [8.828, 0.051, 15.278], [6.194, 2.762, 15.127]]}, "run_times": ["melt and quench of 2 cells with the learned potential PET-MAD, 64 runs (160 atoms): 3,147 to 11,234 s each on 4 vCPUs (AMD EPYC, Intel Xeon).", "r²SCAN relaxation, 128 runs (160 atoms): 100 to 1,109 s each on 16 vCPUs (AMD EPYC, Intel Xeon).", "HSE06 single point, 4 runs (160 atoms): 388 to 697 s each on 16 vCPUs (AMD EPYC, Intel Xeon)."]}